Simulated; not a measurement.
{"formula": "FePd3", "space_group": "Pm-3m", "property": "surface energy and work function", "of": {"face": "(1 1 0)", "terminations": ["FePd, with 2 Pd at 1.37 Å beneath it as cut", "2 Pd, with FePd at 1.36 Å beneath it as cut"]}, "method": {"name": "r²SCAN on a slab", "program": "dft", "known_error": "In our r²SCAN tests on four faces of Fe and Ni, work functions were 0.25 to 1.0 eV too low, and Fe's mean surface energy matched measurement; other magnets' are untested."}, "notes": ["The slab was started in the crystal's magnetic order, and no other was tried at the face.", "The surface stress is rough: in our test on one face of a metal, it went from 0.8 to 1.9 N/m with the mesh and the thickness.", "The moments are sizes, for each element's outermost atoms, however deep those lie. Each is within a sphere whose radius is about 0.4 of its atom's shortest bond, so a change in that bond at the face changes the value by that alone.", "The cut breaks 28.5 Fe–Pd (2.73 Å) and 28.5 Pd–Pd (2.73 Å) bonds per nm², for the two new faces together.", "The slab's two sides differ, so its energy and stress are their means, and any pair of numbers is in the order of the terminations.", "The slab is bare and stoichiometric. A learned potential (PET-OMat) chose its cut and starting positions, from which r²SCAN relaxed it, with its middle held. A reconstruction may have been missed, and no other thickness was tried.", "The remaining notes are on the crystal's structure and ground state.", "r²SCAN puts the magnetic metals Cr, Fe and Co too low in energy beside many of their compounds, so one that has been made can seem unstable, most of all where that element is among its competing phases.", "r²SCAN can give a metal moments that are too large, or that the real one lacks, and can choose the wrong order."], "structure": {"cell": {"a": 3.861}, "sites": [["Fe", "1a", 0, 0, 0], ["Pd", "3c", 0, 0.5, 0.5]], "relaxed_in": "r²SCAN", "starting_structure": "a calculated one from the Materials Project", "slab": {"atoms": 16, "thickness_A": 10.9, "surface_cell": {"a": 3.86, "b": 5.46, "gamma": 90.0}}}, "values": {"mean_surface_energy_J_per_m2": 1.86, "work_function_eV": [4.38, 4.41], "mean_tensile_surface_stress_averaged_over_directions_N_per_m": 1.3, "outer_atoms_move_out_from_slab_middle_A": [{"Fe": -0.24, "Pd": -0.09}, {"Pd": -0.06}], "moment_within_spheres_of_topmost_atoms_μB": [{"Fe": 3.56, "Pd": 0.34}, {"Fe": 3.58, "Pd": 0.36}], "their_moment_within_spheres_in_the_crystal_μB": [{"Fe": 3.57, "Pd": 0.35}, {"Fe": 3.57, "Pd": 0.35}]}, "ground_state": {"method": "r²SCAN", "program": "dft", "energy_above_hull_meV_per_atom": 2, "magnetic_order": "ferromagnetic"}, "notes_on_the_results": {"notes": ["Another cut of this face gives 1.93 J/m²."]}, "run_times": {"this_property": ["The learned potential PET-OMat, first guess at the structure, which DFT may not use (4 atoms): 10 s on 4 vCPUs (AMD EPYC).", "The learned potential PET-OMat, screening and relaxations of candidate slabs, 3 runs (at most 96 atoms): from 19 s (1 face) to 69 s (8 faces) on 16 vCPUs, summing to 1.9 min.", "r²SCAN relaxation in a fixed cell, 4 runs (spin-polarised, cell with vacuum): from 54 s (20 atoms, 49 k-points, 4 steps) to 7.2 min (32 atoms, 35 k-points, 5 steps) on 16 vCPUs (AMD EPYC), summing to 14 min.", "r²SCAN single point, 5 runs (spin-polarised): from 36 s (20 atoms, 100 k-points, cell with vacuum) to 9.5 min (32 atoms, 70 k-points, cell with vacuum) on 16 vCPUs, summing to 14 min.", "r²SCAN single point, 3 runs (4 atoms, spin-polarised): from 53 s (3,000 k-points) to 2.9 min (3,360 k-points) on 4 vCPUs (AMD EPYC), summing to 4.8 min.", "Together these used 8.3 vCPU-hours.", "These runs were for 4 cuts of its faces together."]}}